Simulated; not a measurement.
{"formula": "PdPtSbO6", "space_group": "C2/c", "property": "magnetic ground state among collinear orders", "method": {"name": "r²SCAN", "program": "dft", "known_error": "On insulators without a U in our tests, it told rightly whether a magnet has a net moment or is an antiferromagnet in 124 of 135, missed measured ordered moments by 0.4 μB on average, and gave an order to 9 of 22 that really have none. Its competing phases and elements may have used any of our builds. Put on one zero, their energies agreed within 0.13 meV per atom in nine of ten, but about one magnetic run in fifty ended in another state."}, "notes": ["The moments are spins alone, and a site's is that within a sphere whose radius is about 0.4 of its atom's shortest bond.", "A label such as O1 counts that element's sites, in the structure's order.", "The values with spin–orbit coupling rest on a further run, with no atom moved and the spins started along c. All the others leave it out."], "caution": "Some of these results are doubtful; see the notes after them.", "structure": {"cell": {"a": 5.27, "b": 8.842, "c": 8.816, "beta": 92.99}, "sites": [["Pd", "4a", 0, 0, 0], ["Pt", "4e", 0, 0.329, 0.25], ["Sb", "4e", 0, 0.6632, 0.25], ["O", "8f", 0.1411, 0.4968, 0.1304], ["O", "8f", 0.1678, 0.1778, 0.6292], ["O", "8f", 0.1697, 0.1716, 0.1255]], "relaxed_in": "r²SCAN", "starting_structure": "a calculated one from the Alexandria database"}, "values": {"magnetic_order": "antiferromagnetic", "kind_of_order_is_decided_in_this_method": true, "net_moment_μB_per_formula_unit": 0.0, "site_moments_μB": {"Pd": [0.59, -0.59], "O1": [0.07, -0.07]}, "with_spin_orbit": {"sizes_of_spin_moments_μB": {"Pd": 0.58}}, "without_it_on_the_same_k_points": {"sizes_of_spin_moments_μB": {"Pd": 0.59}}, "list_of_orders_from_another_structure_or_filling": [{"order": "the ground state's order (spins opposed in all of the Pd–Pd pairs at 4.39 Å and 2/3 at 5.19 Å)", "energy_meV_per_magnetic_atom": -4.7}, {"order": "parallel spins", "energy_meV_per_magnetic_atom": 0}, {"order": "spins opposed in half of the Pd–Pd pairs at 4.39 Å and 1/3 at 5.19 Å", "energy_meV_per_magnetic_atom": 3.9}, {"order": "spins opposed in none of the Pd–Pd pairs at 4.39 Å and 2/3 at 5.19 Å", "energy_meV_per_magnetic_atom": 6.4}]}, "ground_state": {"method": "r²SCAN", "program": "dft", "energy_above_hull_meV_per_atom": 62}, "notes_on_the_results": {"notes": ["By their coarse meshes of k-points, the list's energies can be several meV off.", "The runs in the list of orders had another structure, spin state or filling of the orbitals than the ground state, so their energies don't measure the coupling of its spins.", "The crystal's relaxation began in space group P-31c with 18 atoms in the primitive cell, and didn't keep that symmetry.", "Spins are opposed in all of the Pd–Pd pairs at 4.41 Å and in all at 5.15 Å. The spins form alternating (011) layers, 3.1 Å apart.", "This is the lowest state found from 15 collinear starts. The list's distances and energies, per Pd, are from rougher runs with fewer k-points, on the structure to which parallel spins first relaxed. With the two compared states relaxed and with the full k-points, this state lies 11.8 meV per Pd below parallel spins. The list leaves out further states, from +13.9 up.", "Parallel spins gain 43 meV per Pd on leaving the crystal's symmetry, under which the electrons share a degenerate level's orbitals equally. That comes from filling some of those orbitals rather than others, together with the distortion, and mostly from the filling if the atoms hardly move. The comparison of the orders allows for it.", "The ground state's band edges weren't searched for again with spin–orbit coupling, so its gap with that may be too wide.", "Without a U, the gap in r²SCAN of a compound with moments on an open d shell can be several times too narrow."]}}